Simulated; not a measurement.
{"formula": "SrCaMgSbAs", "space_group": "Cmc2_1", "property": "band gap", "method": {"name": "HSE06, without phonons or spin–orbit coupling, but for the values that name the coupling", "program": "dft", "known_error": "In our tests on 150 semiconductors to which it gave 1 to 4 eV, HSE06 missed the measured gap by 0.3 eV on average, and was up to about 1 eV too narrow in ionic ones."}, "notes": ["HSE06's band edges were sought on its k-mesh, at points where the ground state's bands lie at or near their edges, and where its own levels pointed to a narrower gap. So a place that symmetry doesn't fix is usually taken from those bands, and is only rough.", "The change that spin–orbit coupling makes to the gap is from HSE06 made self-consistent with it.", "In our tests on 16 gaps under 4 eV, HSE06 with the coupling was 0.2 eV narrower than measured on average, and it can be 1 eV narrower in an ionic crystal.", "Coordinates of k are in the reciprocal axes of the conventional cell."], "values": {"band_gap_eV": 1.21, "gap_type": "indirect", "valence_top_at": "Γ", "conduction_bottom_at": "zone-boundary point k = (0, 1, 0)", "least_direct_gap_eV": 1.57, "least_direct_gap_at": "near k = (0, 0.49, 0)", "band_gap_with_spin_orbit_eV": 1.11, "least_direct_gap_with_spin_orbit_eV": 1.48}, "structure": {"cell": {"a": 4.539, "b": 17.746, "c": 7.073}, "sites": [["Sr", "4a", 0, 0.1913, 0], ["Ca", "4a", 0, 0.0207, 0.2808], ["Mg", "4a", 0, 0.4074, 0.1216], ["Sb", "4a", 0, 0.1713, 0.5107], ["As", "4a", 0, 0.4444, 0.4954]], "relaxed_in": "r²SCAN+rVV10", "starting_structure": "a calculated one from the Open Quantum Materials Database"}, "ground_state": {"method": "r²SCAN+rVV10", "program": "dft", "energy_above_hull_meV_per_atom": 0, "band_gap_eV": 0.98, "band_gap_with_spin_orbit_eV": 0.9, "magnetic_order": "none"}, "run_times": {"this_property": ["HSE06 single point with band energies, 2 runs (10 atoms): 40 s (48 k-points, bands at 2 k-points) and 42 s (36 k-points, bands at 1 k-point) on 16 vCPUs (AMD EPYC).", "HSE06+SOC single point with band energies (10 atoms, 36 k-points, bands at 1 k-point): 2.7 min on 32 vCPUs (AMD EPYC).", "Together these used 1.8 vCPU-hours."]}}